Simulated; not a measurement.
{"title": "A matched pair for the selective deposition of Ru: Ru(acac)₂(CO)₂, with no inhibitor, on Ru(0001) and on TiO₂", "precursor": "Ru(acac)₂(CO)₂ [bis(acetylacetonato)dicarbonylruthenium]", "co-reactant": "H₂ [hydrogen]", "series": ["Selective deposition: each precursor, with no inhibitor, on two surfaces. The first is bare Ru(0001), and the second is amorphous TiO₂ with 4.1 OH per nm²", "Selective deposition: Ru(acac)₂(CO)₂ [bis(acetylacetonato)dicarbonylruthenium], with no inhibitor, on two surfaces. The first is bare Ru(0001), and the second is each member in turn"], "method": "Plane-wave PAW DFT, on periodic slabs. Learned potentials quenched any glass and proposed the poses and paths, and r²SCAN+rVV10 refined the lowest, so it gives the structures, bond lengths and charges. The other functionals' energies are single points on those structures, with hybrids only where the slab has a gap. A lower pose or path may exist, and only a few sorts of first reaction were searched.", "known_errors": "Such calculations failed our test of whether they predict a measured selectivity. A kinetic rule, which we fixed beforehand, turned their energies into a call of growth on one surface, on the other, or with no selectivity. It was right for 22 of 50 published cases (44%), where always saying “no selectivity” is right for 25. Of the 25 selective cases it got 6 and had 3 backwards, and it called 9 of the other 25 selective. Where all the functionals agreed it was right for 19 of 38. On 24 further cases it got 11, as does that same guess. This tests the slabs, the energies and that rule together, and says nothing of any one energy's accuracy. The simpler comparisons of rates that are given here weren't tested themselves, and neither they nor the methods' agreement should be read as a forecast of whether or where a film grows. Each surface is one small, ideal patch, which is taken to stay as it is. A rate is that of the most reactive site that was found, however scarce, so a face with few such sites can seem as reactive as one with many. Steps, grain boundaries, dirt, later reactions, the precursor's decomposition in the gas and the growth of nuclei are left out, so a ratio of first steps' rates isn't a film's selectivity. This method's transition states missed our check against measurements: r²SCAN+rVV10 put 18 of 19, mostly of small molecules on silicon and metals, lower against the gas than experiments do, and was off by 0.38 eV on average (76% of their mean size, or 3.7 decades in a rate at 250 °C), and rev-vdW-DF2 by 0.30 eV (59%). A second check judged r²SCAN+rVV10's mean errors by pass marks that we fixed beforehand. Its measurements are mostly of small molecules, and its desorptions mostly of weakly bound ones, near 200 K. The 55 free-energy barriers to desorption from metals were 22% off, mostly too high, which passes, but is no better than guessing one value for all (rev-vdW-DF2 was 30% off, mostly too low, and misses). Without Au and Ag r²SCAN+rVV10's error is 32%, which would miss. The 31 on bare oxides and graphite were 18% off, which passes (rev-vdW-DF2 was 29% off, and misses). The 20 prefactors of desorption were 1.5 decades off, mostly too high, which only just passes, but is no better than guessing one value for all. The 16 free-energy barriers to a first reaction on metals were 26% off, mostly too low, which misses (rev-vdW-DF2 was 26% off, mostly too low, and misses). The 14 free-energy barriers to a layer's decomposition on metals were 51% off, mostly too high, which misses, and is no better than guessing one value for all (rev-vdW-DF2 was 50% off, and misses). The worst was four times too high, in a perfect layer that left its fragments no free site, and 3 more layers gave no value. The 10 chances that a precursor reacts at a collision were 4.2 decades off, too high in 8, which misses, and is no better than guessing one value for all (rev-vdW-DF2 was 4.0 decades off, too high in 8, and misses). About half of those references are our estimates from the dose that saturates a face, whereas the calculation is for its best site. The 12 chances that H₂ or CH₄ reacts at a collision with a metal were 1.6 decades off, too high in 12, which passes (rev-vdW-DF2 was 1.0 decades off, too high in 10, and passes). The 43 full layers' densities were 27% off, which misses. On metals the outcome was right for 42 of 43 molecules that react on heating, and 18 of 27 that leave whole, which misses. Another 5 of its slowest cases hadn't ended. No rate was checked for a precursor of Mo, Ru or Hf, on a native oxide, or for any precursor on a layer.", "definitions": "Energies are electronic ones, in eV, with no zero-point term. A binding energy, a top and a reaction energy count from the surface and the molecule apart, and are negative where they lie lower. A reaction's top is its highest saddle, or what stands in for one, and its products may lie higher still. Its barrier is that top above the whole molecule's bound state, as it's given. No barrier was searched between that state and the gas or a path's start, so the desorption barrier is taken as the binding's size. A reaction's values are those of the site where its path was followed, and its product may lie lower at another. A table of the fastest reaction's rates takes each method's own fastest at each temperature. A star marks what is bound to the surface, and ·H a molecule or ligand that has taken up a hydrogen.", "rates": {"about": "Rates are by transition-state theory, from each named method's energies on r²SCAN+rVV10's structures, with a value for each temperature. The spread is the range of the methods' logarithms. rev-vdW-DF2 and optB88-vdW are close kin, so their agreement shows little. Gases are ideal, with their translation, rigid rotation, symmetry number and spin. Calculated vibrations are r²SCAN+rVV10's harmonic ones, of the whole molecule and of the surface's light atoms that it engages. A small imaginary one counts as real, and any under 50 cm⁻¹ is raised to that. Estimated vibrations come from a rule of ours, which turns a gas's rigid motions into soft vibrations and is fitted to calculated ones, so their prefactors are only typical ones. On 919 calculated states, most of them outside that fit, it misses the free energy's thermal part by 12% on average (about 13-fold in a rate at 280 °C), and by far more with bulky ligands, so it's shifted to match a like calculated state where there is one. Every site is taken to cover 0.2 nm², to match the calculated one, to ignore its neighbours and to trap each molecule that strikes it while it's empty. Desorption follows from that by detailed balance. “At once” marks a constant over kT/h, about 10¹³ s⁻¹, where this theory fails and no spread is given. A reaction's rate is how fast an unreacted site is converted for good, if that were its only reaction. A product can fall back until its by-product leaves, or until a further step uses it up, which is assumed to take a second. Only the time that a site spends unreacted is counted, so a rate can exceed that step's. An H atom that splits off an arriving molecule on a metal is assumed not to return. The rate includes the wait for a molecule, so it can't exceed the collisions, and methods that all reach that limit may still differ on the barrier. Tunnelling, other conformers and a weakly bound molecule's free gliding are left out, so the spread isn't the whole error. These are single steps on an ideal face, and not rates of growth.", "celsius": [150, 250, 350], "pressures_Pa": {"precursor": 10, "co-reactant": 100}}, "surfaces": {"Ru(0001)": {"is": "bare Ru(0001)", "work_function_eV": {"r²SCAN+rVV10": 5.14}}, "TiO₂": {"is": "amorphous TiO₂ with 4.1 OH per nm²", "note": "This is one patch of 1.5 nm² of one glass, whose sites differ from each other and from other patches'. It has a hollow about 5 Å deep. In r²SCAN+rVV10 its three water molecules gain 1.35, 1.05 and 0.44 eV in turn, so the last is too weakly bound to stay even in moist air, and the second would probably desorb in a hot, dry reactor.", "slab's_band_edges_from_the_vacuum_eV": {"r²SCAN+rVV10": {"highest_filled": -7.82, "lowest_empty": -4.6}, "HSE06-D3(BJ)": {"highest_filled": -8.55, "lowest_empty": -4.15}}}}, "precursor_on_the_clean_surfaces": {"Ru(0001)": {"cell": "1.57 nm², 100 atoms before the gas, 3×3 k-points and 540 eV", "doubts": ["Some of these results are doubtful; see the notes after them."], "whole_molecule": {"held_by": "5 bonds between its C and the face's Ru, 3 bonds between its Ru and the face's Ru and 4 bonds between its O and the face's Ru", "shortest_distances_Å": {"its C to the face's Ru": 2.04, "its Ru to the face's Ru": 2.56, "its O to the face's Ru": 2.09}, "its_most_stretched_bond": "Ru–O, by 116%", "bader_charge_of_the_bound_molecule_e": -1.45, "binding_energy_eV": {"r²SCAN+rVV10": -4.32, "rev-vdW-DF2": -3.51, "optB88-vdW": -3.38, "spread": "0.94 eV (22%)"}, "vibrations": "calculated", "desorption": {"log10_prefactor_per_second_at_250_C": 20.9, "log10_rate_constant_per_second": {"r²SCAN+rVV10": [-31.3, -21.3, -14.5], "rev-vdW-DF2": [-21.7, -13.5, -8.0], "optB88-vdW": [-20.1, -12.2, -6.9], "spread": [11.2, 9.1, 7.6]}}}, "fastest_reaction_by_r²SCAN+rVV10_at_250_C": {"equation": "Ru(acac)₂(CO)₂ → C₁₂H₁₃O₆Ru* + H*, by C–H scission", "doubts": ["Some of these results are doubtful; see the notes after them."], "sort": "scission of one of its C–H bonds", "lengths_at_its_top_Å": {"C–H, parting": 1.4}, "bader_charge_of_the_gas's_atoms_at_its_end_e": -1.39, "reaction_energy_eV": {"r²SCAN+rVV10": -4.4, "rev-vdW-DF2": -3.51, "optB88-vdW": -3.37, "spread": "1.03 eV (23%)"}, "vibrations": "calculated and estimated", "log10_prefactor_per_second_at_250_C": 12.0, "notes_on_the_results": {"doubts": ["By r²SCAN+rVV10 at 250 °C its H could return within a second, so its rate holds only if that H is carried off.", "Its reaction energy is that of a lower form of the product, to which no way was calculated."]}}, "other_reactions": [{"equation": "Ru(acac)₂(CO)₂ → Ru(acac)₂(CO)* + CO*", "doubts": ["Some of these results are doubtful; see the notes after them."], "r²SCAN+rVV10": {"reaction_energy_eV": -4.27}, "notes_on_the_results": {"doubts": ["At 250 °C its product mostly falls back.", "Its reaction energy is that of a lower form of the product, to which no way was calculated."]}}, {"equation": "Ru(acac)₂(CO)₂ → Ru(acac)(CO)₂* + acac*", "doubts": ["Some of these results are doubtful; see the notes after them."], "r²SCAN+rVV10": {"reaction_energy_eV": -4.32}, "notes_on_the_results": {"doubts": ["At 250 °C its product mostly falls back.", "One of its bonds parts where no saddle was located, so its saddle is that of another stage.", "On its path the molecule comes near its periodic image, so the values include that contact.", "Its reaction energy is that of a lower form of the product, to which no way was calculated."]}}], "notes_on_the_results": {"doubts": ["The bound molecule has a bond far longer than in the gas (Ru–O, by 116%), so it's only loosely called whole. Its binding, and the barriers that count from it, are those of a molecule that has already opened or partly come apart."]}}}, "co_reactant_on_the_clean_surface": {"Ru(0001)": {"cell": "1.01 nm², 64 atoms before the gas, 3×3 k-points and 510 eV", "doubts": ["Some of these results are doubtful; see the notes after them."], "whole_molecule": {"held_by": "2 bonds between its H and the face's Ru", "shortest_distances_Å": {"its H to the face's Ru": 1.7}, "its_most_stretched_bond": "H–H, by 28%", "bader_charge_of_the_bound_molecule_e": -0.07, "binding_energy_eV": {"r²SCAN+rVV10": -0.68, "rev-vdW-DF2": -0.51, "optB88-vdW": -0.43, "spread": "0.25 eV (37%)"}, "vibrations": "calculated", "desorption": {"log10_prefactor_per_second_at_250_C": 14.7, "log10_rate_constant_per_second": {"r²SCAN+rVV10": [7.1, 8.5, 9.5], "rev-vdW-DF2": [9.1, 10.2, 10.9], "optB88-vdW": [10.1, 11.0, 11.6], "spread": [3.0, 2.5, 2.1]}}}, "fastest_reaction_by_r²SCAN+rVV10_at_250_C": {"equation": "H₂ → H* + H*", "doubts": ["Some of these results are doubtful; see the notes after them."], "sort": "scission of its H–H bond", "lengths_at_its_top_Å": {"H–H, parting": 1.17}, "bader_charge_of_the_gas's_atoms_at_its_end_e": -0.56, "barrier_eV": {"r²SCAN+rVV10": 0.02, "rev-vdW-DF2": 0.03, "optB88-vdW": 0.04, "spread": "0.02 eV"}, "top_eV": {"r²SCAN+rVV10": -0.66, "rev-vdW-DF2": -0.48, "optB88-vdW": -0.38, "spread": "0.28 eV (42%)"}, "reaction_energy_eV": {"r²SCAN+rVV10": -1.38, "rev-vdW-DF2": -1.17, "optB88-vdW": -1.04, "spread": "0.34 eV (25%)"}, "vibrations": "calculated", "notes_on_the_results": {"doubts": ["By r²SCAN+rVV10 at 250 °C its H could return within a second, so its rate holds only if that H is carried off."]}}, "log10_rate_of_the_fastest_reaction_per_site_per_second": {"r²SCAN+rVV10": [6.3, 6.2, 6.2], "rev-vdW-DF2": [6.3, 6.2, 6.2], "optB88-vdW": [6.3, 6.2, 6.2], "spread": [0.0, 0.0, 0.0]}, "notes_on_the_results": {"doubts": ["The bound molecule has a bond far longer than in the gas (H–H, by 28%), so it's only loosely called whole."]}}}, "co_reactant_on_what_the_precursor_leaves_at_250_C": {"TiO₂": {"the_fragment": "It's the product of Ru(acac)₂(CO)₂ → Ru(acac)₂(CO)* + CO. The fragment is taken as given. By r²SCAN+rVV10 at 250 °C and 10 Pa it forms at 10^-6.2 s⁻¹ for each site. An atom that is called the face's may be the fragment's.", "whole_molecule": {"held_by": "no bond or hydrogen bond, going by distances", "shortest_distances_Å": {"its H to the face's H": 2.25}, "bader_charge_of_the_bound_molecule_e": 0.01, "binding_energy_eV": {"r²SCAN+rVV10": -0.09, "rev-vdW-DF2": -0.08, "optB88-vdW": -0.11, "HSE06-D3(BJ)": -0.1, "spread": "0.03 eV"}, "vibrations": "calculated", "desorption": {"log10_rate_constant_per_second": {"r²SCAN+rVV10": ["at once", "at once", "at once"], "rev-vdW-DF2": ["at once", "at once", "at once"], "optB88-vdW": ["at once", "at once", "at once"], "HSE06-D3(BJ)": ["at once", "at once", "at once"]}}}, "fastest_reaction_by_r²SCAN+rVV10_at_250_C": {"equation": "Ru(acac)₂(CO)* + H₂ → RuH(acac)(CO)* + Hacac", "sort": "transfer of its hydrogen to the fragment's acac", "lengths_at_its_top_Å": {"H–H, parting": 1.12, "H–O, forming": 1.17, "Ru–H, forming": 1.64}, "barrier_eV": {"r²SCAN+rVV10": 0.88, "rev-vdW-DF2": 0.9, "optB88-vdW": 0.99, "HSE06-D3(BJ)": 0.86, "spread": "0.13 eV (15%)"}, "top_eV": {"r²SCAN+rVV10": 0.79, "rev-vdW-DF2": 0.82, "optB88-vdW": 0.89, "HSE06-D3(BJ)": 0.76, "spread": "0.13 eV (16%)"}, "reaction_energy_with_the_by_product_in_the_gas_eV": {"r²SCAN+rVV10": 1.32, "rev-vdW-DF2": 1.07, "optB88-vdW": 1.43, "HSE06-D3(BJ)": 1.2, "spread": "0.36 eV (27%)"}, "desorption_barrier_of_the_by_product_eV": {"r²SCAN+rVV10": 0.56, "rev-vdW-DF2": 0.31, "optB88-vdW": 0.59, "HSE06-D3(BJ)": 0.47, "spread": "0.28 eV (50%)"}, "vibrations": "calculated", "log10_prefactor_per_second_at_250_C": 9.9}, "log10_rate_of_the_fastest_reaction_per_site_per_second": {"r²SCAN+rVV10": [-8.4, -4.8], "rev-vdW-DF2": [-8.4, -6.3, -4.9], "optB88-vdW": [-9.4, -7.1, -5.5], "HSE06-D3(BJ)": [-8.0, -5.9, -4.5]}}}, "comparison": {"about": "These are calculated steps on ideal slabs, and no forecast of whether or where a film grows, even where the methods agree. A rule that we built on such steps called 22 of 50 published cases of selective deposition rightly (44%), where always saying “no selectivity” gets 25. What follows comes from the same states as the rates above. The precursor's uptake is how often an empty site gains it for at least a second. Where the bound molecule stays that long, every collision is assumed to count, less any that a calculated saddle before that state turns back. Otherwise it's the collisions times the chance of its likeliest reaction that leaves its central atom there. It has a range where a product can fall back or carry that atom off, or where the whole molecule, if it ignored its neighbours, would fill most sites but leaves within a second, as the further step that uses that state up takes a second or no time. Where r²SCAN+rVV10 has a by-product leave within that second, its calculated exit is the further step, and gives no range.", "log10_of_the_precursor's_uptake_on_Ru(0001)_over_that_on_TiO₂": {"r²SCAN+rVV10": ["0.4 to 9.8", "1.5 to 10.3", "2.4 to 9.8"], "rev-vdW-DF2": ["4.7 to 14.5", "5.2 to 14.3", "5.5 to 13.1"], "optB88-vdW": ["0.0 to 8.7", "0.4 to 8.8", "1.3 to 8.5"], "spread": [5.8, 5.5, 4.6]}, "at_250_C": "By r²SCAN+rVV10, on Ru(0001) the precursor binds by 4.3 eV and stays, and is assumed to be taken up at every collision, which is an upper limit, as any barrier on its way in is left out. On Ru(0001) its bound state already has a bond far longer than in the gas, and so is partly reacted. On TiO₂ the precursor is taken up by reacting (Ru(acac)₂(CO)₂ → Ru(acac)₂(CO)* + CO), at about 10^-6 s⁻¹, or at about 10^3 s⁻¹ if the product of another path (Ru(acac)₂(CO)₂ → Ru(acac)(CO)₂* + acac*), which can fall back, is used up at once. Its calculated uptake is at least tenfold faster on Ru(0001) by r²SCAN+rVV10 and rev-vdW-DF2, but left undecided between the two by optB88-vdW."}}